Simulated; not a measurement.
{"formula": "SrCaRhGa", "space_group": "R3m", "property": "Bader charges", "method": {"name": "r²SCAN+rVV10, with Bader's analysis of the density", "program": "our DFT code", "known_error": "In our tests on over 100 crystals, our DFT code's and VASP's mean charges of an element differed by 0.01 e in the median, and by about 0.3 e at most, in perchlorates, where our DFT code's match a calculation with all the electrons."}, "notes": ["A Bader charge is not an oxidation state: in a salt it's usually smaller, and in an alloy it also counts how the atoms share the space.", "Our own script averages the atoms' charges, and gives any maximum of the density on a bond between two like atoms of a non-metal or metalloid to those atoms.", "Electrons between the atoms, as in an electride, count as an atom's unless the density has a maximum there."], "values": {"mean_charges_e": {"Sr": 1.08, "Ca": 0.91, "Rh": -1.68, "Ga": -0.31}, "mean_basin_volumes_Å3": {"Sr": 30.5, "Ca": 30.9, "Rh": 35.3, "Ga": 23.8}}, "structure": {"cell": {"a": 4.249, "c": 23.137}, "sites": [["Sr", "3a", 0, 0, 0], ["Ca", "3a", 0, 0, 0.1739], ["Rh", "3a", 0, 0, 0.4252], ["Ga", "3a", 0, 0, 0.7594]], "relaxed_in": "r²SCAN+rVV10", "starting_structure": "a calculated one from the Alexandria database"}, "ground_state": {"method": "r²SCAN+rVV10", "program": "our DFT code", "energy_above_hull_meV_per_atom": 60, "magnetic_order": "none"}, "run_times": {"this_property": ["Our DFT code, r²SCAN+rVV10 single point with Bader charges (4 atoms, 2,048 k-points): 38 s on 4 vCPUs (AMD EPYC)."]}}